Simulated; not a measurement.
{"material": "amorphous SiO₂/largely crystalline HfO₂ with an oxide layer of 75% Sr and 25% Sn", "family": "dipole layers between amorphous silica and largely crystalline hafnia", "design": {"dopant": "Sr", "codopant": "Sn", "share": 25}, "added_cations_1e14_per_cm2": {"Sn": 1.81, "Sr": 5.44}, "method": "Learned potentials made this structure. NEP89 quenched the two films, and PET-MAD relaxed them, and then, with every mass set to 25 u, melted the middle of the stack at 5000 K, held it at 3200 K for 4.5 ps, cooled it to 1400 K in 9 ps and then to 100 K, and relaxed it. r²SCAN at 500 eV (PAW, Γ point, dipole correction) then relaxed it for up to 12 steps, towards 0.12 eV/Å. Atoms tagged 0 stayed where the potentials put them, and those tagged 2 moved as one body. The undoped stacks' and crystalline oxides' values were calculated beforehand in the DFT code, with the same PAW files. A threshold shift is the vacuum step of a blank, which is the same stack with a layer of HfO₂, less this stack's.", "check_against_measurements": "This method missed its check: for six elements, differences between mean shifts were 0.32 V off, where 0.25 was allowed and predicting no change gives 0.44. That supports a large change's direction, and not its size. The other quantities are unchecked. No measured shift was compared for Sn. Measured with Sr alone, in other stacks: the most negative of five caps of unknown dose (Kirsch et al., Applied Physics Letters, 2008), whose shifts were 0.25 to 0.6 V in size (Sivasubramani et al., VLSI Symposium 2007).", "limits": "There is no silicon channel, gate metal or fixed charge, and the layer was put at the interface by hand. The potentials have no explicit long-range electrostatics. PET-MAD's energies favour large dipoles more than r²SCAN's do, so it probably exaggerates differences between layers. The slab's free faces can set its gap. The melt's height is fixed by an assumed volume for each oxide, which the added thickness mostly repeats.", "note": "This is one small glass. Its step scatters from glass to glass by 0.6 to 1.2 V, depending on the layer, so only the mean of many is a prediction. A state's shares are as the DFT code divides it among the atoms, and another division would give other shares.", "zero_of_the_shifts": "The blank only adds HfO₂ to HfO₂, which should shift nothing, yet its vacuum step lies 0.26 ± 0.05 V from that of the stack with no layer, for an unknown cause. So the zero of these shifts is unsure by about that much, and those from the blank were mostly more negative than the measured ones.", "threshold_shift_of_all_cells_V": {"mean": -0.89, "standard_error": 0.088, "cells": 121, "mean_from_the_stack_with_no_layer": -0.623}, "r2SCAN": {"vacuum_step_hafnia_less_silica_eV": -0.011, "slab_gap_eV": 2.729, "highest_filled_state_shares": {"Si": 0.0, "O": 0.95, "Hf": 0.05, "Sr": 0.0, "Sn": 0.0}, "lowest_empty_state_shares": {"Si": 0.03, "O": 0.61, "Hf": 0.02, "Sr": 0.03, "Sn": 0.31}, "threshold_shift_V": -1.594, "largest_force_left_eV_per_angstrom": 0.091, "dopants": {"Sn": {"effective_coordination_number": 4.46, "oxygen_bond_angstrom": 1.989, "share_of_its_oxygens_on_Si": 0.5, "share_of_its_oxygens_on_Hf": 0.38}, "Sr": {"effective_coordination_number": 4.72, "oxygen_bond_angstrom": 2.525, "share_of_its_oxygens_on_Si": 0.58, "share_of_its_oxygens_on_Hf": 0.58}}, "Si_O_Si_bridges": 41, "oxygens_on_one_Si": 14, "O_O_bonds": 0}, "structure_from_the_learned_potentials": {"cell_angstrom": [10.5, 10.5, 30.0], "elements": "Si Si O O Si O O Si O Si Si Si O O O O Si Si O O O O Si O O O O O Si O Si O O O O O Si O Si O Si O O O O O O O O O Si O Si Si Si Si O Si O O O O O Si Si O O O O O O Si O Hf O Hf O O O O O O O O O Hf O Hf Hf O O O O O O Hf Hf O Hf Hf O O O O O O Hf Hf O Hf Hf Hf O O Hf O Hf O O Hf O Hf O O Hf Hf O Hf O O O O O O Hf O O O O Hf O Hf O O O O O O O Sr O Sr O O O Sr Sr Sn Sn Sr O Sr", "tags": "011000010001101000101101010110100101011010111000000101110001111011010101222121111121211212211212111121122221112122212222222212112221112211221111111111111111111111", "positions_angstrom": [[4.136, 7.156, 6.69], [6.696, 0.804, 13.749], [7.681, 3.252, 11.538], [8.192, 3.64, 9.008], [0.783, 10.255, 6.342], [3.46, 0.611, 9.374], [5.888, 6.121, 8.909], [3.686, 6.136, 13.958], [10.328, 5.417, 8.287], [1.398, 2.364, 6.835], [1.23, 7.497, 6.261], [4.853, 9.14, 14.452], [6.446, 1.409, 15.18], [1.045, 3.868, 6.411], [4.988, 4.04, 11.5], [9.166, 0.664, 9.207], [3.33, 0.616, 7.767], [4.938, 7.411, 9.305], [2.599, 6.001, 15.228], [4.761, 0.127, 7.227], [9.029, 5.819, 15.796], [5.558, 2.212, 10.121], [5.347, 4.935, 7.886], [3.14, 0.625, 12.067], [4.253, 4.158, 8.796], [8.217, 0.63, 13.169], [7.31, 9.97, 7.443], [9.126, 7.797, 12.15], [8.57, 6.926, 10.926], [4.71, 5.647, 6.571], [8.771, 3.852, 10.487], [0.608, 2.029, 8.216], [0.932, 1.259, 5.706], [1.043, 0.765, 10.469], [3.703, 7.352, 8.249], [4.317, 7.671, 13.971], [5.804, 9.42, 7.511], [2.847, 2.768, 10.546], [2.359, 4.898, 16.51], [8.168, 1.87, 7.061], [10.456, 1.599, 9.622], [9.794, 10.191, 6.938], [5.98, 9.833, 13.43], [5.89, 1.827, 12.728], [1.949, 8.521, 12.016], [0.265, 6.257, 5.818], [1.03, 7.616, 7.89], [5.348, 8.243, 6.443], [2.071, 10.156, 7.36], [5.714, 8.797, 9.015], [7.937, 3.423, 7.435], [10.048, 2.851, 10.563], [8.584, 0.428, 7.685], [2.62, 1.142, 10.654], [4.303, 3.338, 10.154], [2.541, 7.179, 11.33], [6.418, 3.913, 7.258], [10.377, 4.962, 6.724], [2.784, 7.264, 5.833], [4.052, 7.383, 10.69], [2.757, 6.097, 12.583], [7.032, 7.282, 10.796], [4.784, 5.015, 14.242], [0.256, 6.779, 9.055], [10.138, 5.909, 16.942], [5.5, 8.957, 15.891], [2.973, 2.084, 7.137], [9.412, 7.478, 9.583], [0.846, 8.879, 5.491], [9.067, 5.338, 10.991], [8.918, 4.305, 6.48], [6.143, 2.862, 11.519], [3.502, 0.342, 24.445], [10.122, 7.339, 22.982], [5.988, 2.09, 22.682], [9.118, 5.6, 20.328], [5.985, 5.589, 22.689], [7.653, 4.175, 20.095], [2.942, 5.686, 17.801], [4.578, 7.412, 20.898], [2.286, 3.783, 19.786], [0.484, 7.311, 16.711], [0.736, 9.088, 22.689], [10.075, 7.409, 20.857], [0.734, 5.59, 22.695], [5.986, 7.461, 19.462], [9.626, 0.71, 16.13], [2.209, 2.09, 24.074], [5.688, 0.362, 19.145], [8.75, 3.838, 24.45], [8.711, 2.095, 22.486], [4.666, 3.726, 20.876], [9.571, 0.341, 20.721], [3.464, 2.097, 22.49], [6.925, 9.349, 19.766], [10.121, 3.84, 22.979], [8.819, 2.255, 20.293], [0.99, 1.341, 13.543], [10.428, 9.292, 16.554], [7.934, 2.056, 16.783], [5.986, 9.089, 22.686], [7.66, 7.044, 20.339], [10.041, 3.806, 20.871], [3.462, 9.088, 22.493], [3.5, 3.839, 24.448], [8.708, 5.589, 22.493], [2.208, 5.588, 24.078], [3.143, 9.16, 20.401], [6.662, 3.492, 17.337], [8.881, 8.955, 20.238], [2.207, 9.088, 24.077], [7.343, 8.972, 16.878], [8.75, 0.342, 24.44], [8.749, 7.34, 24.452], [7.456, 9.088, 24.074], [6.896, 1.796, 19.894], [10.124, 0.34, 22.973], [6.309, 3.838, 24.499], [3.459, 5.589, 22.492], [7.458, 2.09, 24.07], [3.499, 7.339, 24.447], [4.874, 0.34, 22.975], [6.311, 0.342, 24.5], [1.059, 3.838, 24.505], [3.236, 5.611, 19.9], [7.456, 5.588, 24.077], [6.935, 0.39, 17.496], [3.244, 2.146, 20.427], [1.061, 0.341, 24.5], [1.059, 7.342, 24.509], [6.308, 7.34, 24.502], [9.251, 2.272, 18.332], [4.497, 2.039, 18.806], [1.516, 10.066, 17.318], [4.871, 3.839, 22.974], [8.71, 9.086, 22.491], [4.632, 0.315, 20.901], [4.479, 9.12, 18.819], [0.736, 2.091, 22.686], [4.871, 7.337, 22.976], [6.645, 7.256, 17.564], [5.95, 3.642, 19.27], [8.737, 2.933, 15.094], [2.334, 7.446, 19.743], [9.603, 5.736, 18.444], [2.193, 0.449, 20.067], [0.735, 9.186, 14.595], [8.598, 8.686, 15.487], [0.742, 4.7, 16.678], [10.243, 7.05, 14.029], [1.4, 6.611, 10.268], [7.396, 9.495, 11.239], [5.147, 5.556, 19.109], [2.866, 3.404, 16.239], [3.568, 10.141, 14.551], [2.967, 8.127, 17.045], [6.724, 5.437, 15.902], [9.701, 1.435, 14.283], [1.963, 10.037, 13.319], [4.058, 2.571, 14.42], [9.103, 9.055, 18.189], [1.158, 1.969, 17.7]]}, "structure_after_r2SCAN": {"cell_angstrom": [10.5, 10.5, 30.0], "elements": "Si Si O O Si O O Si O Si Si Si O O O O Si Si O O O O Si O O O O O Si O Si O O O O O Si O Si O Si O O O O O O O O O Si O Si Si Si Si O Si O O O O O Si Si O O O O O O Si O Hf O Hf O O O O O O O O O Hf O Hf Hf O O O O O O Hf Hf O Hf Hf O O O O O O Hf Hf O Hf Hf Hf O O Hf O Hf O O Hf O Hf O O Hf Hf O Hf O O O O O O Hf O O O O Hf O Hf O O O O O O O Sr O Sr O O O Sr Sr Sn Sn Sr O Sr", "tags": "011000010001101000101101010110100101011010111000000101110001111011010101222121111121211212211212111121122221112122212222222212112221112211221111111111111111111111", "positions_angstrom": [[4.136, 7.156, 6.69], [6.674, 0.745, 13.742], [7.688, 3.196, 11.528], [8.192, 3.64, 9.008], [0.783, 10.255, 6.342], [3.46, 0.611, 9.374], [5.888, 6.121, 8.909], [3.667, 6.061, 13.942], [10.328, 5.417, 8.287], [1.398, 2.364, 6.835], [1.23, 7.497, 6.261], [4.831, 9.065, 14.461], [6.391, 1.39, 15.147], [1.045, 3.868, 6.411], [5.024, 4.006, 11.484], [9.166, 0.664, 9.207], [3.33, 0.616, 7.767], [4.938, 7.411, 9.305], [2.566, 5.943, 15.193], [4.761, 0.127, 7.227], [8.969, 5.804, 15.735], [5.566, 2.192, 10.08], [5.347, 4.935, 7.886], [3.134, 0.577, 12.057], [4.253, 4.158, 8.796], [8.202, 0.561, 13.196], [7.31, 9.97, 7.443], [9.078, 7.808, 12.112], [8.544, 6.913, 10.899], [4.71, 5.647, 6.571], [8.768, 3.831, 10.492], [0.608, 2.029, 8.216], [0.932, 1.259, 5.706], [1.044, 0.748, 10.451], [3.703, 7.352, 8.249], [4.347, 7.578, 13.98], [5.804, 9.42, 7.511], [2.861, 2.752, 10.547], [2.286, 4.856, 16.482], [8.168, 1.87, 7.061], [10.461, 1.594, 9.623], [9.794, 10.191, 6.938], [5.951, 9.772, 13.44], [5.887, 1.737, 12.673], [1.938, 8.482, 12.026], [0.265, 6.257, 5.818], [1.03, 7.616, 7.89], [5.348, 8.243, 6.443], [2.071, 10.156, 7.36], [5.714, 8.797, 9.015], [7.937, 3.423, 7.435], [10.061, 2.854, 10.554], [8.584, 0.428, 7.685], [2.619, 1.129, 10.659], [4.316, 3.32, 10.147], [2.539, 7.156, 11.329], [6.418, 3.913, 7.258], [10.377, 4.962, 6.724], [2.784, 7.264, 5.833], [4.043, 7.388, 10.679], [2.775, 6.052, 12.547], [7.003, 7.258, 10.776], [4.746, 4.92, 14.224], [0.256, 6.779, 9.055], [10.07, 5.895, 16.895], [5.468, 8.927, 15.906], [2.973, 2.084, 7.137], [9.397, 7.461, 9.563], [0.846, 8.879, 5.491], [9.036, 5.325, 10.99], [8.918, 4.305, 6.48], [6.149, 2.803, 11.5], [3.39, 0.358, 24.407], [10.009, 7.355, 22.944], [5.876, 2.106, 22.644], [9.022, 5.614, 20.289], [5.873, 5.605, 22.651], [7.56, 4.192, 20.029], [2.874, 5.64, 17.767], [4.488, 7.416, 20.857], [2.198, 3.775, 19.759], [0.42, 7.293, 16.641], [0.624, 9.104, 22.651], [9.988, 7.419, 20.811], [0.622, 5.606, 22.657], [5.907, 7.464, 19.437], [9.656, 0.737, 16.149], [2.096, 2.106, 24.036], [5.598, 0.377, 19.096], [8.638, 3.854, 24.412], [8.599, 2.111, 22.448], [4.568, 3.757, 20.819], [9.473, 0.357, 20.694], [3.352, 2.113, 22.452], [6.866, 9.352, 19.639], [10.009, 3.855, 22.941], [8.713, 2.273, 20.271], [0.941, 1.313, 13.466], [10.392, 9.284, 16.554], [7.895, 2.072, 16.762], [5.874, 9.104, 22.648], [7.569, 7.07, 20.337], [9.935, 3.826, 20.832], [3.35, 9.103, 22.455], [3.387, 3.855, 24.41], [8.596, 5.604, 22.455], [2.095, 5.604, 24.04], [3.065, 9.158, 20.359], [6.605, 3.504, 17.278], [8.795, 8.967, 20.228], [2.095, 9.104, 24.039], [7.309, 8.979, 16.927], [8.638, 0.358, 24.402], [8.636, 7.355, 24.414], [7.344, 9.104, 24.036], [6.791, 1.811, 19.871], [10.012, 0.356, 22.935], [6.197, 3.854, 24.462], [3.347, 5.604, 22.454], [7.346, 2.106, 24.032], [3.387, 7.354, 24.409], [4.762, 0.356, 22.937], [6.199, 0.357, 24.462], [0.947, 3.854, 24.468], [3.175, 5.592, 19.883], [7.344, 5.604, 24.039], [6.887, 0.426, 17.462], [3.165, 2.15, 20.394], [0.949, 0.356, 24.462], [0.946, 7.357, 24.471], [6.196, 7.356, 24.464], [9.178, 2.283, 18.314], [4.413, 2.046, 18.749], [1.512, 10.017, 17.275], [4.758, 3.855, 22.936], [8.598, 9.101, 22.454], [4.552, 0.32, 20.851], [4.409, 9.124, 18.779], [0.624, 2.107, 22.648], [4.759, 7.353, 22.938], [6.62, 7.239, 17.56], [5.865, 3.648, 19.213], [8.699, 2.897, 15.037], [2.278, 7.441, 19.678], [9.518, 5.754, 18.393], [2.119, 0.458, 20.01], [0.652, 9.217, 14.555], [8.53, 8.735, 15.497], [0.668, 4.684, 16.64], [10.155, 7.088, 14.031], [1.394, 6.601, 10.258], [7.37, 9.464, 11.304], [5.072, 5.564, 19.06], [2.777, 3.354, 16.223], [3.528, 10.04, 14.54], [2.937, 8.068, 17.048], [6.658, 5.481, 15.864], [9.694, 1.399, 14.284], [1.931, 10.018, 13.306], [4.12, 2.502, 14.543], [9.09, 9.07, 18.178], [1.108, 1.918, 17.715]]}, "run_times": ["melt and quench of 2 cells with the learned potential PET-MAD, 64 runs (162 atoms): 2,131 to 4,715 s each on 4 vCPUs (AMD EPYC, Intel Xeon).", "r²SCAN relaxation, 127 runs (162 atoms): 116 to 2,075 s each on 16 vCPUs (AMD EPYC, Intel Xeon).", "HSE06 single point, 3 runs (162 atoms): 518 to 958 s each on 16 vCPUs (AMD EPYC)."]}